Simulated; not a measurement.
{"formula": "Mg2VRh5B2", "space_group": "P4/mbm", "property": "surface energy and work function", "of": {"face": "(1 0 0)", "terminations": ["B, with Rh at 0.50 Å beneath it as cut", "Mg, with Rh at 0.36 Å beneath it as cut"]}, "method": {"name": "r²SCAN on a slab", "program": "dft", "known_error": "In our r²SCAN tests on four faces of Fe and Ni, work functions were 0.25 to 1.0 eV too low, and Fe's mean surface energy matched measurement; other magnets' are untested."}, "notes": ["The slab was started in the crystal's magnetic order, and no other was tried at the face.", "The surface stress is rough: in our test on one face of a metal, it went from 0.8 to 1.9 N/m with the mesh and the thickness.", "The moments are sizes, for each element's outermost atoms, however deep those lie. Each is within a sphere whose radius is about 0.4 of its atom's shortest bond, so a change in that bond at the face changes the value by that alone.", "The cut breaks 22.1 Mg–Rh (2.75 to 2.92 Å), 14.7 Rh–Rh (2.75 to 3.00 Å), 11.1 Mg–B (2.64 to 2.86 Å), 7.4 Rh–B (2.15 Å) and 7.4 V–Rh (2.57 Å) bonds per nm², for the two new faces together.", "The slab's two sides differ, so its energy and stress are their means, and any pair of numbers is in the order of the terminations.", "The slab is bare and stoichiometric. A learned potential (PET-OMat) chose its cut and starting positions, from which r²SCAN relaxed it, with its middle held. A reconstruction may have been missed, and no other thickness was tried.", "The remaining notes are on the crystal's structure and ground state.", "r²SCAN can give a metal moments that are too large, or that the real one lacks, and can choose the wrong order."], "caution": "The crystal's structure or ground state is in some doubt; see the notes after the results.", "structure": {"cell": {"a": 9.364, "c": 2.897}, "sites": [["Mg", "4g", 0.1765, 0.6765, 0], ["V", "2a", 0, 0, 0], ["Rh", "2c", 0, 0.5, 0.5], ["Rh", "8j", 0.071, 0.2149, 0.5], ["B", "4g", 0.3761, 0.8761, 0]], "relaxed_in": "r²SCAN", "starting_structure": "a calculated one from the Materials Cloud three-dimensional crystals database, as copied in the data set Massive Atomic Diversity", "slab": {"atoms": 80, "thickness_A": 18.7, "surface_cell": {"a": 2.9, "b": 18.73, "gamma": 90.0}}}, "values": {"mean_surface_energy_J_per_m2": 2.15, "work_function_eV": [5.01, 4.17], "mean_tensile_surface_stress_averaged_over_directions_N_per_m": 0.6, "outer_atoms_move_out_from_slab_middle_A": [{"B": -0.44}, {"Mg": -0.15}], "moment_within_spheres_of_topmost_atoms_μB": [{"V": 1.68}, {"V": 0.0}], "their_moment_within_spheres_in_the_crystal_μB": [{"V": 0.66}, {"V": 0.66}]}, "ground_state": {"method": "r²SCAN", "program": "dft", "energy_above_hull_meV_per_atom": 4, "magnetic_order": "antiferromagnetic", "kind_of_order_is_decided_in_this_method": false}, "notes_on_the_results": {"notes": ["The remaining notes are on the crystal's structure and ground state.", "The magnetic order is undecided, since the lowest states are too close to rank with confidence."]}, "run_times": {"this_property": ["The learned potential PET-OMat, first guess at the structure, which DFT may not use (40 atoms): 10 s on 4 vCPUs (Intel Xeon).", "The learned potential PET-OMat, screening and relaxations of candidate slabs, 3 runs (at most 96 atoms): from 69 s to 2.4 min (both of those: 1 face) on 16 vCPUs, summing to 5.5 min.", "r²SCAN relaxation in a fixed cell (80 atoms, 26 k-points, spin-polarised, cell with vacuum, 5 steps): 7.7 min on 16 vCPUs (AMD EPYC).", "r²SCAN relaxation in a fixed cell (80 atoms, 21 k-points, spin-polarised, cell with vacuum, 7 steps): 15 s on one H100 GPU.", "r²SCAN single point, 3 runs (spin-polarised): from 7.0 min (40 atoms, 418 k-points) to 9.6 min (80 atoms, 57 k-points, cell with vacuum) on 16 vCPUs, summing to 24 min.", "r²SCAN single point, 2 runs (spin-polarised): 7 s (40 atoms, 399 k-points) and 11 s (80 atoms, 250 k-points) on one H100 GPU.", "r²SCAN relaxation in a fixed cell, 4 runs (spin-polarised, cell with vacuum): from 67 s (40 atoms, 39 k-points, 5 steps) to 34 min (80 atoms, 26 k-points, 8 steps) on 16 vCPUs (AMD EPYC), summing to 51 min.", "r²SCAN single point, 5 runs (spin-polarised): from 2.1 min (40 atoms, 475 k-points) to 15 min (80 atoms, 38 k-points, cell with vacuum) on 16 vCPUs, summing to 32 min.", "Together these used 32 vCPU-hours and 33 s of an H100.", "These runs were for 6 cuts of its faces together."]}}